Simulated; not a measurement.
{"formula": "Dy5Tl3", "space_group": "I4/mcm", "property": "Bader charges", "method": {"name": "r²SCAN, with Bader's analysis of the density", "program": "our DFT code", "known_error": "In our tests on ten compounds of lanthanides with 4f in the core, our DFT code's charge on the lanthanide was 0.03 to 0.08 e higher than VASP's, and no other element's differed by more."}, "notes": ["Sites are numbered by element in the order of the structure's list, and are given only where an element's atoms differ by 0.05 e or more.", "A Bader charge is not an oxidation state: in a salt it's usually smaller, and in an alloy it also counts how the atoms share the space.", "Our own script averages the atoms' charges, and gives any maximum of the density on a bond between two like atoms of a non-metal or metalloid to those atoms.", "Electrons between the atoms, as in an electride, count as an atom's unless the density has a maximum there.", "The values leave out spin–orbit coupling.", "The remaining notes are on the crystal's structure and ground state.", "Dy is calculated as trivalent, with its 4f electrons held in the core, so their moment and levels are left out. Its PAW file is pslibrary's, regenerated with an added f projector that was set by agreement with VASP.", "The ground state's values with spin–orbit coupling are our DFT code's without it, plus the changes that VASP finds in r²SCAN, since our DFT code can't add it with our PAW files that hold 4f electrons in the core."], "structure": {"cell": {"a": 8.013, "c": 14.272}, "sites": [["Dy", "4c", 0, 0, 0], ["Dy", "16l", 0.1615, 0.6615, 0.1508], ["Tl", "4a", 0, 0, 0.25], ["Tl", "8h", 0.3656, 0.8656, 0]], "relaxed_in": "r²SCAN", "starting_structure": "a calculated one from the Materials Project"}, "values": {"mean_charges_e": {"Dy": 1.27, "Tl": -2.07}, "charges_of_unlike_sites_e": {"Dy1": 1.43, "Dy2": 1.23, "Tl1": -2.36, "Tl2": -1.92}, "mean_basin_volumes_Å3": {"Dy": 22.0, "Tl": 39.3}, "electrons_outside_the_atoms_per_formula_unit": null}, "ground_state": {"method": "r²SCAN", "program": "our DFT code", "energy_above_hull_meV_per_atom": 31, "magnetic_order_without_4f_moments": "none"}, "notes_on_the_results": {"notes": ["The density has maxima away from the nuclei, whose electrons belong to no atom.", "Some maxima of the density away from the nuclei are so faint that a small change of the density could remove them, so we give no value for the electrons outside the atoms. Summed over a formula unit's atoms, the charges equal the number of those electrons, so the mean charges share that doubt.", "The remaining notes are on the crystal's structure and ground state.", "Another structure of this formula, one built by analogy with a form of Sc₅Ga₃, in space group P-1, lies 21 meV per atom below the crystal.", "Its lanthanide's own metal may have a lower magnetic order or stacking than we have counted, which could raise the energy above the hull slightly.", "In r²SCAN the crystal came out without moments, but a metal with much Dy can have a lower state with weak 5d moments, as the element has. Its formation energy, and any height above the hull, would then be slightly too high."]}, "run_times": {"this_property": ["Our DFT code, r²SCAN single point with Bader charges (16 atoms, 200 k-points): 50 s on 4 vCPUs (AMD EPYC)."]}}